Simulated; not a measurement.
{"property": "adsorption energy", "adsorbate": "EtOH", "adsorbate_name": "ethanol", "adsorbate_formula": "C2H6O", "surface": "bare θ-TaN(0001), ending in Ta", "series": ["Adsorption of water and the alcohols, ROH, on bare θ-TaN(0001), ending in Ta, changing the group R", "Adsorption of ethyl compounds, EtX, on bare θ-TaN(0001), ending in Ta, changing the head group X", "Adsorption of EtOH on the bare close-packed faces of TiN, TaN and WC, changing the compound"], "definition": "The energy of the slab with one adsorbate, less those of the relaxed clean slab and the free adsorbate, so that a negative one means binding. It has no zero-point, thermal or spin–orbit term.", "method": "Plane-wave PAW DFT, with a dipole correction and Gaussian smearing of 0.2 eV, extrapolated to none. r²SCAN+rVV10 relaxed the slabs at a cutoff of 570 eV with a shifted 2×2 mesh, and their energies are single points with a shifted 3×3 mesh. rev-vdW-DF2 and vdW-DF2 each relaxed the lowest structure and its references again, with no search of its own (so a looser form may be lower in it) and with the slab scaled to its own lattice, at 510 eV (570 for vdW-DF2). The free adsorbate is in a box, at Γ with 0.01 eV of smearing, relaxed from a conformer that the learned potential OrbMol chose. The DFT code's cutoffs are the middle of a smooth edge, and its single points have its search for lower electronic states. The slab's runs have no spin.", "slab": "The slab was cut from the bulk crystal, with 7 atomic layers, and Ta outermost on both sides. The lowest 3 are held at the bulk's places. Its cell has 48 Ta and 36 N, and one adsorbate on one side, which is 1.12 per nm².", "search": "The learned potential PET-MAD with D3 and another learned potential proposed poses from 240 starts and 48 further moves. DFT took a few steps in 10 trials, and went on to relax 5. The search was for the whole molecule, and didn't look for its reactions, whose products may lie much lower. Starts were put in contact, so a barrier may lie between the gas and a structure here.", "known_errors": "Against 5 measured energies of small molecules on RuO₂, IrO₂ and TiN, r²SCAN+rVV10 failed our check. It missed them by 0.47 eV on average (41% of their mean), mostly binding too strongly. The other methods' errors in the energies were 31% in rev-vdW-DF2, 17% in vdW-DF2 and 36% in RPBE. Against the RPA on its own structures, on Cu, Ru, Mo and TiN, r²SCAN+rVV10 bound molecules more strongly by 0.42 eV on average (44%, in 38 cases), and atoms and radicals by 0.45 eV (12%, in 17). rev-vdW-DF2 did so by 21% and 13%. In 70 random cases, two searches that were at least as thorough as this one differed by over 0.05 eV in five (by up to 1.2 eV, or about 50%), and in a sixth only one of them found a minimum with the molecule whole. So a lower structure is missed in a few per cent or more. In 25 cases, 1.3 to 2 times the area moved the energy by 0.02 eV on average (1%), and 0.19 at most. On ten metallic faces two more held layers moved CO's and O's energies by 0.06 eV on average (2%), and by 0.13 at most.", "notes": ["θ-TaN has the structure of WC, and isn't the usual hexagonal phase, ε. Barrier films are mostly cubic or amorphous.", "The energies here count from a higher, metastable form."], "adsorption_energy_eV": {"r²SCAN+rVV10": -1.2, "rev-vdW-DF2": -1.05, "vdW-DF2": -0.86}, "agreement": "The 3 functionals agree on the sign. They span 0.34 eV, or 28% of r²SCAN+rVV10's value.", "lower_product_from_another_start": {"about": "So in r²SCAN+rVV10 the whole adsorbate is at best metastable. The barrier to this wasn't calculated and may be high, and other products may lie lower.", "binding": "It is split into C2H5O (bonded to the surface's Ta) and H (bonded to the surface's Ta). Within the adsorbate 1 O–H bond opened.", "energy_from_the_same_zero_eV": {"r²SCAN+rVV10": -4.0, "rev-vdW-DF2": -3.57, "vdW-DF2": -3.28}}, "log10_of_the_desorption_rate_per_s": {"about": "Only an estimate, which takes the binding energy for the barrier. Its prefactor of 1e16 per second is assumed, and could be off by two or three powers of ten. Each 0.1 eV of error in the energy is about another, and r²SCAN+rVV10 mostly binds too strongly, so the true rate is probably higher, and may lie outside the range. A reaction may come first.", "150 °C": {"r²SCAN+rVV10": 2, "range_over_the_functionals": [2, 6]}, "300 °C": {"r²SCAN+rVV10": 5, "range_over_the_functionals": [5, 8]}}, "in_r²SCAN+rVV10": {"geometry": {"about": "A bond here is a distance within 0.4 Å of the sum of two covalent radii, or 0.3 Å with H.", "binding": "Its O is bonded to 1 Ta of the surface.", "bonds_to_the_surface": {"adsorbate O (which had bonds to 1 C and 1 H) to surface Ta (which had 3 N among its neighbours)": {"ang": [2.18], "bond_index_ICOBI": [0.4]}}, "height_of_its_lowest_O_over_the_outermost_Ta_ang": 2.27, "its_most_changed_bonds_free_and_adsorbed_ang": {"C–O": [[1.426, 1.459]]}, "angles_free_and_adsorbed_deg": {"at its bonded O": [[108.3], [112.2]]}, "largest_move_in_the_slab_but_for_H_ang": {"Ta": 0.1}, "shortest_distance_to_its_periodic_images_ang": 7.23}, "parts_of_the_energy_eV": {"straining_the_slab": 0.12, "straining_the_adsorbate": 0.06, "joining_the_two_in_those_shapes": -1.38}, "rVV10's_term_within_the_whole_eV": -0.29, "bader_charges_e": {"net_on_the_adsorbate's_atoms": -0.03, "at_its_closest_bonds_before_and_after": {"adsorbate O (which had bonds to 1 C and 1 H)": [-1.11, -1.21], "surface Ta (which had 3 N among its neighbours)": [0.79, 0.97]}}, "dipole_of_the_free_adsorbate_debye": 1.54, "work_function_clean_and_covered_eV": [5.23, 3.93], "d_band_centre_of_the_clean_site_from_the_fermi_level_eV": {"Ta": 1.42}, "structure": {"about": "In Å, from the slab's nearest atom, with z along the outward normal.", "cell_ang": [[10.15, 0.0, 0.0], [-5.075, 8.79, 0.0], [0.0, 0.0, 30.0]], "adsorbate": ["C 0.12 1.86 3.79", "C 0.64 0.55 3.26", "O -0.20 0.06 2.17", "H -0.90 1.77 4.16", "H 0.14 2.63 3.01", "H 0.76 2.19 4.62", "H 1.63 0.64 2.82", "H 0.66 -0.24 4.02", "H -1.13 -0.04 2.43"], "nearest_atoms_of_the_slab": ["Ta 0.00 0.00 0.00", "Ta 0.00 2.94 -0.11", "Ta 2.55 1.47 -0.12", "Ta -2.58 -1.48 -0.12", "Ta -2.58 1.46 -0.11", "Ta 2.54 -1.48 -0.11", "Ta 0.00 -2.94 -0.11", "N -1.69 0.00 -1.55", "N 0.83 1.45 -1.56", "N 0.83 -1.46 -1.56"]}}, "as_the_other_functionals_relaxed_it": {"rev-vdW-DF2": {"lattice_longer_by_percent": 0.3, "bond_from_its_O_to_Ta_ang": 2.19}, "vdW-DF2": {"lattice_longer_by_percent": 2.7, "bond_from_its_O_to_Ta_ang": 2.26}}, "orbital_levels_from_the_vacuum_eV": {"about": "An empty level within 1.2 eV of the vacuum is left out.", "r²SCAN+rVV10": {"free_adsorbate": {"highest_filled": -6.51}}}, "runs_below": "They are those on the slab with its adsorbate, and any that ran out of memory. The references' had like inputs, and are left out with their warnings. The first steps were stopped after six on purpose, which the DFT code can call a failure.", "run_times": ["relaxations with a learned potential, and not DFT (93 atoms): 10 s on one shared H100.", "search for poses with the learned potential PET-MAD-S 1.6.0 and D3 (93 atoms): 1,141 s on 16 vCPUs (AMD EPYC).", "r²SCAN+rVV10 first steps from several poses in the DFT code, 3 runs (93 atoms): 715 to 1,381 s each on 8 vCPUs (AMD EPYC).", "r²SCAN+rVV10 relaxation, 5 runs (93 atoms): 189 to 2,281 s each on 8 vCPUs (AMD EPYC).", "run in the DFT code that needed more memory, 2 runs: 762 to 1,080 s each on 8 vCPUs (AMD EPYC).", "r²SCAN+rVV10 single point (93 atoms): 724 s on 16 vCPUs (AMD EPYC).", "r²SCAN+rVV10 single point, 2 runs (93 atoms): 995 to 1,000 s each on 8 vCPUs (AMD EPYC).", "rev-vdW-DF2 relaxation, 2 runs (93 atoms): 324 to 339 s each on 8 vCPUs (AMD EPYC).", "rev-vdW-DF2 single point, 2 runs (93 atoms): 143 to 199 s each on 8 vCPUs (AMD EPYC).", "vdW-DF2 relaxation, 2 runs (93 atoms): 719 to 903 s each on 8 vCPUs (AMD EPYC).", "vdW-DF2 single point, 2 runs (93 atoms): 235 to 252 s each on 8 vCPUs (AMD EPYC)."]}